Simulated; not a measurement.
{"formula": "Pb2O(SeO4)", "space_group": "C2/m", "property": "relaxed structure and formation energy", "method": {"name": "r²SCAN", "program": "dft", "known_error": "On oxides and halides in our tests, it missed measured formation enthalpies by 0.07 eV per atom and volumes by 1% on average. Its competing phases and elements may have used one too. Put on one zero, their energies agreed within 0.13 meV per atom in nine of ten, but about one magnetic run in fifty ended in another state."}, "notes": ["A learned potential took the relaxation's first steps, and DFT finished it. No distortion of lower symmetry was looked for, except any that an order of spins or orbitals brings, so the crystal may be unstable against one.", "The values with spin–orbit coupling rest on a further run, with no atom moved. All the others leave it out. In our tests on four compounds of Pb, formation energies lay 0.12 eV per atom below measured enthalpies on average without the coupling, and 0.03 below with it.", "The hull is built from a list of measured and predicted phases of these elements, in the same method. Most of those were relaxed by a learned potential and then loosely by DFT, which in a few left the potential's cell as it was.", "Without spin–orbit coupling, which lowers free atoms of Tl, Pb, Bi and Po, the cohesive energy is too high.", "A label such as Pb1 counts that element's sites, in the structure's order.", "The formation energy is relative to fcc Pb, trigonal Se and O₂ molecules.", "The gap in r²SCAN is typically 20 to 30% too narrow, by our tests."], "caution": "Some of these results are doubtful; see the notes after them.", "values": {"formation_energy_eV_per_atom": -1.119, "energy_above_hull_meV_per_atom": 0, "cohesive_energy_eV_per_atom": 3.91, "band_gap_eV": 2.94, "gap_is_direct": false, "least_direct_gap_eV": 3.21, "density_g_per_cm3": 7.17, "volume_Å3_per_atom": 16.6, "magnetic_order": "none", "formation_energy_with_spin_orbit_eV_per_atom": -1.041, "band_gap_with_spin_orbit_eV": 2.89, "least_direct_gap_with_spin_orbit_eV": 3.13, "dimensions_of_bonding": 3, "is_polar": false, "nearest_neighbours_Å": {"Se–O": 1.65, "Pb–O": 2.29}, "neighbours": {"Pb1": "5 O (2 at 2.29, 1 at 2.57 and 2 at 2.71 Å, the nearest two 76° apart) [2 more O at 3.09 Å]", "Pb2": "5 O (2 at 2.33, 1 at 2.57 and 2 at 2.80 Å) [4 more O at 3.15 to 3.17 Å]", "Se": "4 O at 1.65 Å [SeO₄ tetrahedron]", "O1": "4 Pb (2 at 2.29 and 2 at 2.33 Å)", "O2 and O3": "1 Se at 1.65 Å and 1 Pb at 2.57 Å (Se–O–Pb 129 to 178°)", "O4": "1 Se at 1.65 Å and 2 Pb at 2.71 and 2.80 Å"}, "shortest_distances_of_other_pairs_Å": {"Pb–Pb": 3.61}, "lowest_mixture_of_other_formulas": [{"formula": "Pb3O2(SeO4)", "space_group": "P-1", "share_of_atoms": 0.625, "formation_energy_eV_per_atom": -1.141, "structure_is_by_analogy": true}, {"formula": "PbSeO4", "space_group": "P2_1/c", "share_of_atoms": 0.375, "formation_energy_eV_per_atom": -1.043, "structure_is_from": "the Materials Project"}], "energy_above_that_mixture_meV_per_atom": -15}, "structure": {"cell": {"a": 14.093, "b": 5.75, "c": 7.21, "beta": 114.62}, "sites": [["Pb", "4i", 0.0186, 0, 0.2633], ["Pb", "4i", 0.3579, 0, 0.8894], ["Se", "4i", 0.3325, 0, 0.3405], ["O", "4g", 0, 0.2465, 0], ["O", "4i", 0.2091, 0, 0.3058], ["O", "4i", 0.4092, 0, 0.5871], ["O", "8j", 0.1458, 0.2686, 0.7718]], "relaxed_in": "r²SCAN", "before_relaxation": {"source": "a calculated one from the Open Quantum Materials Database", "space_group": "C2/m", "cell": {"a": 14.052, "b": 5.706, "c": 7.189, "beta": 114.92}, "sites": [["Pb", "4i", 0.019, 0, 0.2672], ["Pb", "4i", 0.3558, 0, 0.8922], ["Se", "4i", 0.3319, 0, 0.3452], ["O", "4g", 0, 0.246, 0], ["O", "4i", 0.2061, 0, 0.3084], ["O", "4i", 0.411, 0, 0.5964], ["O", "8j", 0.1469, 0.2622, 0.7686]]}}, "notes_on_the_results": {"notes": ["Through its 5 O, Pb1 shares edges with 3 Pb, and corners with 2 Pb (Pb–O–Pb 108°) and 3 Se. Through its 5 O, Pb2 shares edges with 3 Pb and 1 Se, and corners with 2 Pb (Pb–O–Pb 108°) and 1 Se. Through its 4 O, Se shares an edge with 1 Pb, and corners with 4 Pb.", "The strongest bonds, judged by their lengths, form layers, but the longer bonds between those add up to enough for the network to count as three-dimensional. They wouldn't if all were about 0.1 Å longer, so calling it three-dimensional says little about how firmly the layers hold.", "Learned potentials relaxed some other structures of this formula and put them higher, and DFT didn't calculate them. The nearest is in space group Cc, and is estimated to lie about 125 meV per atom higher.", "The relaxed crystal is itself among the listed phases, one built by analogy with a form of Pb₂SO₅.", "No moments survive from a start with parallel spins.", "The band gap is indirect, from a point near k = (0, 0.57, 0) to the zone-boundary point k = (1, 0, −0.5). The least direct gap lies at the zone-boundary point k = (1, 0, −0.5). Here k is in the reciprocal axes of the conventional cell."]}, "run_times": {"relaxation_and_ground_state": ["r²SCAN single point, 2 runs (16 atoms): 11 s (30 k-points) and 18 s (48 k-points, spin-polarised) on 4 vCPUs (AMD EPYC).", "r²SCAN relaxation, 2 runs (16 atoms): 10 s (147 k-points, 2 steps) and 14 s (48 k-points, 8 steps) on 16 vCPUs (AMD EPYC).", "r²SCAN single point with band energies, 2 runs (16 atoms, 48 k-points): 8 s (bands at 39 k-points) and 11 s (bands at 90 k-points) on 16 vCPUs (AMD EPYC).", "r²SCAN+SOC single point with band energies (16 atoms, 30 k-points, bands at 11 k-points): 9 s on 16 vCPUs (AMD EPYC).", "Together these used 16 vCPU-minutes."]}}